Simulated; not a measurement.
{"material": "amorphous Sn₃₉Ga₂₂Zn₂₂Al₁₇ oxide", "nominal_atomic_percent": {"Al": 6.58, "Ga": 8.51, "O": 61.32, "Sn": 15.09, "Zn": 8.51}, "how_its_cells_were_made": "The learned potential PET-MAD-S 1.6 cooled 6 melts of about 100 atoms (starting temperature 3200 to 3600 K) at 70 to 80 K/ps, with its pressure corrected to DFT's, to 45% of their starting temperature, and then to 300 K in a few ps. VASP, in r²SCAN+rVV10 without spin, then relaxed each glass's atoms and volume at 0 K. Springs kept the hot anions from pairing. So fast a quench leaves more disorder than a real glass has, and the composition may really crystallise or unmix.", "cell": "Number 4 of 6. One cell's values scatter about the glass's.", "atoms_in_the_cell": {"Al": 6, "Ga": 8, "O": 60, "Sn": 15, "Zn": 9}, "structure": {"method": "A learned potential's quench, last relaxed in r²SCAN+rVV10 by our DFT code.", "cubic_cell_side_angstrom": 10.498, "positions_angstrom": {"Al": [[2.41, 1.92, 4.7], [2.77, 2.87, 9.38], [4.95, 3.62, 4.02], [6.04, 9.66, 6.14], [4.25, 6.71, 3.25], [8.32, 2.93, 4.99]], "Ga": [[3.59, 8.13, 8.09], [0.14, 1.09, 10.01], [7.42, 1.13, 0.28], [10.09, 6.65, 1.74], [6.29, 8.78, 9.47], [7.0, 7.53, 1.77], [0.39, 4.39, 3.88], [9.76, 1.66, 2.75]], "O": [[0.53, 5.17, 2.27], [4.28, 5.29, 4.36], [9.43, 7.7, 5.41], [4.54, 9.52, 9.36], [7.78, 8.0, 8.52], [7.53, 5.53, 5.73], [8.42, 0.57, 1.7], [2.92, 7.07, 9.58], [7.09, 0.0, 9.38], [5.8, 0.85, 1.54], [0.39, 8.02, 2.61], [5.91, 0.84, 6.95], [3.23, 8.05, 3.79], [6.0, 3.9, 2.61], [8.67, 7.73, 0.92], [5.3, 7.11, 8.72], [7.02, 2.97, 0.43], [5.93, 8.63, 0.78], [4.55, 4.09, 10.12], [9.87, 10.33, 7.86], [1.5, 5.63, 4.87], [0.32, 2.11, 1.12], [3.76, 2.99, 5.39], [1.25, 1.9, 8.78], [10.01, 4.22, 8.41], [6.41, 3.08, 5.12], [1.27, 2.75, 3.61], [3.88, 2.25, 8.12], [4.34, 9.36, 6.78], [2.89, 6.96, 6.71], [0.08, 9.85, 0.05], [5.63, 10.14, 4.48], [2.59, 9.39, 1.26], [1.4, 1.59, 6.1], [7.57, 5.5, 8.76], [1.37, 9.17, 5.39], [8.35, 1.26, 4.21], [3.87, 2.76, 2.82], [8.92, 2.22, 6.63], [1.93, 4.26, 10.06], [0.2, 0.11, 2.97], [6.91, 2.75, 8.21], [1.91, 4.32, 7.34], [2.88, 0.41, 3.91], [6.54, 5.93, 0.79], [2.09, 9.31, 8.43], [0.17, 7.26, 7.67], [8.92, 1.77, 9.57], [9.91, 3.91, 5.34], [0.32, 6.85, 10.36], [4.95, 4.82, 7.1], [9.08, 4.71, 0.41], [5.98, 7.07, 3.29], [8.48, 6.11, 2.93], [8.89, 3.37, 3.08], [3.73, 6.26, 1.68], [7.86, 8.82, 3.19], [7.79, 9.86, 6.45], [6.33, 7.83, 6.02], [3.34, 1.82, 0.32]], "Sn": [[3.19, 5.07, 6.04], [7.7, 4.53, 1.88], [4.97, 2.82, 1.14], [7.03, 0.16, 3.22], [1.72, 9.36, 3.19], [1.54, 8.5, 10.23], [4.57, 6.05, 10.47], [1.01, 7.29, 5.83], [7.63, 7.13, 4.52], [0.32, 3.03, 7.03], [9.16, 8.59, 7.21], [5.39, 2.81, 6.89], [8.27, 3.75, 9.27], [6.48, 6.21, 7.28], [7.96, 0.92, 7.75]], "Zn": [[9.56, 9.37, 1.79], [4.38, 9.97, 0.82], [8.79, 6.74, 9.74], [2.18, 2.07, 1.93], [1.21, 10.45, 7.1], [3.75, 9.47, 4.97], [4.2, 0.41, 8.16], [1.11, 5.59, 8.88], [0.48, 4.05, 0.71]]}}, "density": {"method": "The volume that VASP's r²SCAN+rVV10 gave after the learned potential's quench.", "known_error": "It was 4% from the measured density (root mean square) in 45 oxide glasses and dense films.", "g_per_cm3": 5.81}, "thermal_conductivity": {"method": "Calculated by the harmonic theory of Allen and Feldman, in r²SCAN+rVV10 without spin, by our plane-wave PAW DFT code. That relaxed the cell's atoms again at its volume, to 0.003 eV/Å, and found its force constants by perturbation theory, at 500 eV and Γ. They were interpolated to 4×4×4 wavevectors, with the long-ranged forces of the Born charges. A mode's diffusivity sums its couplings to the others by the heat flux, and we gave that sum's delta function a Gaussian's standard deviation of 1.2 meV, which is four spacings of the lower half of the modes. The modes have Bose–Einstein statistics, and the structure is frozen at every temperature. Anharmonicity, the long free paths of sound waves, any electrons' heat and a film's interfaces are left out.", "known_error": "It usually reads low, and it failed its check on films. For about 55 bulk oxide glasses at room temperature, it gave a median 0.8 of the measured value, and 0.65 to 1.1 for eight in ten. About a quarter of those were measured as diffusivities, which we multiplied by our own heat capacities. For 19 oxide and nitride films the median was 0.8 too, but that range was 0.5 to 1.6, and it predicted the changes between one laboratory's films no better than assuming none. In–Zn and In–Ga–Zn oxides read 0.45 to 0.75, and no oxide of Hf or Zr could be checked. Other temperatures are nearly unchecked, and the cold values can be much lower still, as Si₃N₄'s was at 100 K.", "at_300_k_w_per_m_k": 0.897, "along_x_y_and_z_at_300_k_w_per_m_k": [0.914, 0.872, 0.905], "by_temperature_w_per_m_k": {"100 K": 0.47, "150 K": 0.639, "200 K": 0.757, "250 K": 0.839, "300 K": 0.897, "400 K": 0.968, "500 K": 1.01, "600 K": 1.03}}, "dielectric_response": {"method": "Perturbation theory in r²SCAN+rVV10 by our DFT code, on a shifted 2×2×2 mesh, with the ions' part from the harmonic modes at Γ. One soft mode can dominate that part in a cell.", "known_error": "These weren't themselves checked against measurements. In 356 oxide cells both constants were a median 2% above those of a method in VASP, whose static constant erred by about 25% against measured oxides. That one was 1.6 to 1.8 times too high for five of nine films with much La or Zr, and only 0.4 to 0.6 of the four highest measured constants, those of Nb₂O₅, SrTa₂O₆, LaLuO₃ and a bismuth borate.", "electronic_dielectric_constant": 3.92, "static_dielectric_constant": 14.7, "mean_born_charges_e": {"Al": 3.0, "Ga": 3.06, "O": -2.04, "Sn": 3.98, "Zn": 2.22}}, "run_times": ["r²SCAN+rVV10 relaxation, perturbation theory with a field and Allen–Feldman sums in our DFT code (98 atoms): 494 s on 16 vCPUs (AMD EPYC)."]}